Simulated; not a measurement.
{"fragment": "N2H4", "formula": "H4N2", "covered_by": "NH*, 8 in the cell, or 7.1 a nm²", "face": "Mo(110)", "about": "Part of a network of reactions for the thermal atomic layer deposition of Mo on itself. The slab was cut from the crystal at rev-vdW-DF2's lattice (a = 3.149 Å), and is 6.7 Å thick, with its lowest 50% of atoms held. In rev-vdW-DF2's tests of this slab with Cl, CO and an adatom, a finer k-mesh than the energies' moved an energy of adsorption by up to 0.03 eV (1.5%), a wider cell (where the site was the same) by 0.02 eV (0.8%), and more held layers by 0.02 eV (0.9%), where the percentages are of those energies' mean size. ", "method": "Plane-wave PAW DFT in our DFT code. rev-vdW-DF2 made the structures and vibrations, from starts that learned potentials proposed, and r²SCAN+rVV10, optB88-vdW and RPBE are single points on those structures. optB88-vdW is close kin to rev-vdW-DF2, so their agreement shows little. RPBE has no dispersion, so it binds large fragments too weakly, to the slab and to each other. A star marks what is adsorbed. Energies are electronic, with no zero-point energy unless they say so. PET-MAD ran with D3 dispersion. The slab is Mo64, with its lowest 32 atoms held, in a cell of 1.12 nm² by 25 Å, with a dipole correction. Its k-mesh is 2×2 shifted for structures and 3×3 for energies, which are extrapolated from a Gaussian smearing of 0.2 eV. Each energy had a search for lower electronic states. rev-vdW-DF2's also tested for a magnet, and the other methods have spin only where it found one. In a bond or a structure the slab's atoms are marked (s) and the layer's (l), and z is from the slab's highest atom under the layer alone. Atoms count as bonded within 1.22 times the sum of their covalent radii plus 0.1 Å, and hollows of different stacking aren't told apart. Wavenumbers are with the slab held still, so by the reduced mass the stretch of a bond to one of its atoms is too low, by up to about half where that atom is much the lighter. The layer is held still too, so the stretch of a heavy atom's bond to one of its light atoms can be several times too low. The layer's copies are spectators, and whatever the equation names is added to them. Every structure has that same count, which stay whole on the slab but are arranged anew, and its energy is taken against the layer alone, as its own search arranged it, which needn't be the lowest way. What is added can squeeze the spectators into the rest of a small cell, which can cost more than on a wide face at this coverage. Only a metal atom that is added, bare or in a complex, may bond to spectators, and not if one of its ligands is their like. Any other bond to one counts as another species, and so as another step. Whether such a layer would form, or last at a process's temperature, isn't tested here.", "the_layer_alone_in_rev-vdW-DF2": {"copies_by_their_bonds": {"N to 3 Mo": 6, "N to 4 Mo": 2}}, "known_errors": ["Against 9 binding energies of H, O and small molecules on Ru, Rh and Ir, derived from measurements, the mean absolute error was 0.33 eV (29% of the mean size) in rev-vdW-DF2, 0.49 (43%) in r²SCAN+rVV10, 0.33 (29%) in optB88-vdW and 0.29 (25%) in RPBE. In rev-vdW-DF2, all of them were too strong. RPBE's error is mostly that of NH₃ and two alkanes, which it binds too weakly or not at all. In rev-vdW-DF2, 7 differences between them of over 0.2 eV (0.61 on average) were 25% off, and 100% had the right sign. So rev-vdW-DF2 missed our pass mark (0.2 eV and 25%, with differences under 50% off and 85% right in sign). Trends between faces are barely tested. No measured case had a halogen, a precursor or a large ligand, or was on Mo or a compound.", "That check is of clean faces. Among spectators only two values were checked, water's binding among O on Ru and CO's barrier to burning among O on Rh (with 0.44 of a layer, against the measured 0.5), and the mean absolute error was 0.18 eV (20% of the mean size) in rev-vdW-DF2, 0.33 (37%) in r²SCAN+rVV10, 0.18 (21%) in optB88-vdW and 0.27 (30%) in RPBE. These are too few for a pass.", "A lower arrangement may exist. A fragment that is no step's reactant has seldom had such a start.", "Of 161 random states and tops on covered faces, a search twice as long from another seed found one lower by over 0.1 eV for 29 (18%), by 1.12 eV at most, and only a higher one for 25. It found one for 1 of the 2 that had none.", "In 14 random cases with no spin in the narrower cells, VASP's r²SCAN+rVV10 gave the saddles' heights over their two ends within 0.008 eV of this program's on average (1.0% of their mean size), and 0.04 eV at worst."], "search": "The learned potential PET-MAD relaxed 72 starts, and then 32 changes to the lowest. Another learned potential relaxed the lowest again. DFT relaxed 6 of the proposed structures. The given state is from one that was taken from the path of a step.", "reaction": "N2H4(g) → N2H4*", "its_energy_eV": {"covered": {"rev-vdW-DF2": -1.05, "r²SCAN+rVV10": -1.06, "optB88-vdW": -1.05, "RPBE": -0.16, "range": "0.90 eV, 108% of their mean size (0.01 eV without RPBE)", "signs": "agree"}, "clean": {"rev-vdW-DF2": -1.73, "r²SCAN+rVV10": -1.88, "optB88-vdW": -1.71, "RPBE": -0.91}}, "rise_from_the_clean_face_eV": {"rev-vdW-DF2": 0.68, "r²SCAN+rVV10": 0.81, "optB88-vdW": 0.67, "RPBE": 0.75, "range": "0.14 eV, 19% of their mean size (0.14 eV without RPBE)", "signs": "agree"}, "in_rev-vdW-DF2": {"bonded": "N to 1 Mo (×2)", "bonded_on_the_clean_face": "N to 1 Mo (×2)", "bonds_to_the_slab_Å": {"N1–Mo(s)": [2.31], "N4–Mo(s)": [2.3]}, "own_bonds_Å": {"N1–H2": 1.03, "N1–H3": 1.03, "N1–N4": 1.46, "N4–H5": 1.03, "N4–H6": 1.03}, "bader_charge_e": -0.01, "bader_charges_e": {"N1": -0.72, "H2": 0.38, "H3": 0.34, "N4": -0.73, "H5": 0.37, "H6": 0.35}, "work_function_eV": {"the_layer_alone": 3.26, "with_it": 2.52}, "wavenumbers_cm-1": "122 158 176 286 363 462 532 874 1007 1032 1154 1303 1515 1530 3192 3211 3283 3310", "to_the_nearest_spectators_Å": ["H2–N(l) 2.66", "H5–N(l) 3.00", "N1–N(l) 3.16"], "structure_Å": "N1 0.00 0.00 2.04; H2 -0.01 1.03 2.13; H3 0.52 -0.40 2.84; N4 -1.39 -0.44 2.03; H5 -1.39 -1.46 2.19; H6 -1.95 0.02 2.76; Mo(s) 0.82 -0.37 -0.09; Mo(s) -2.11 -0.26 -0.15; N(l) -1.39 3.08 1.15; N(l) -1.95 -4.22 1.16; N(l) 2.51 -1.58 0.95"}, "run_times": ["a search for a fragment's layers with the learned potential PET-MAD (100 atoms): 1,037 s on 16 vCPUs (AMD EPYC).", "anneals by molecular dynamics, and relaxations with a learned potential, and not DFT (80 atoms): 88 s on one shared H100.", "relaxations with a learned potential, and not DFT, 2 runs (80 to 86 atoms): 1 s each on one shared H100.", "rev-vdW-DF2 relaxation of a slab in our DFT code, 11 runs (80 to 86 atoms): 45 to 440 s each on 16 vCPUs (AMD EPYC, Intel Xeon).", "rev-vdW-DF2 single point on a slab in our DFT code, with a search for lower electronic states, 4 runs (80 to 86 atoms): 56 to 432 s each on 16 vCPUs (AMD EPYC, Intel Xeon).", "a search for a fragment's poses with the learned potential PET-MAD (70 atoms): 176 s on 16 vCPUs (AMD EPYC).", "a search for a fragment's poses among spectators with the learned potential PET-MAD (86 atoms): 235 s on 16 vCPUs (Intel Xeon).", "r²SCAN+rVV10 single point on a slab in our DFT code, with a search for lower electronic states, 2 runs (80 to 86 atoms): 143 to 156 s each on 16 vCPUs (AMD EPYC).", "optB88-vdW single point on a slab in our DFT code, with a search for lower electronic states, 2 runs (80 to 86 atoms): 75 to 183 s each on 16 vCPUs (AMD EPYC, Intel Xeon).", "RPBE single point on a slab in our DFT code, with a search for lower electronic states, 2 runs (80 to 86 atoms): 49 to 149 s each on 16 vCPUs (AMD EPYC, Intel Xeon).", "rev-vdW-DF2 force constants of an adsorbate by finite differences in our DFT code (86 atoms): 854 s on 16 vCPUs (AMD EPYC)."]}